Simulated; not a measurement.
{"formula": "Cs3Cu2CdBr9", "space_group": "P-3m1", "property": "relaxed structure and formation energy", "method": {"name": "r²SCAN+rVV10", "program": "dft"}, "notes": ["A learned potential took the relaxation's first steps, and DFT finished it. No distortion of lower symmetry was looked for, except any that an order of spins or orbitals brings, so the crystal may be unstable against one.", "The hull is built from a list of measured and predicted phases of these elements, in the same method. Most of those were relaxed by a learned potential and then loosely by DFT, which in a few left the potential's cell as it was.", "In our tests the cohesive energies of 22 transition metals missed by 0.4 eV per atom on average, and a compound carries its elements' errors in proportion.", "The states at the Fermi level are averaged over about 0.1 eV.", "A label such as Cs1 counts that element's sites, in the structure's order.", "The formation energy is relative to bcc Cs, fcc Cu, hcp Cd and solid Br₂.", "Our list of phases has no other structure of this formula, so none was compared.", "Without a U, r²SCAN+rVV10 can turn an insulating oxide or halide with moments into a metal.", "r²SCAN+rVV10 can give a metal moments that are too large, or that the real one lacks, and can choose the wrong order."], "caution": "Some of these results are doubtful; see the notes after them.", "values": {"formation_energy_eV_per_atom": -1.209, "energy_above_hull_meV_per_atom": 35, "cohesive_energy_eV_per_atom": 2.89, "band_gap_eV": 0.0, "states_at_fermi_level_per_eV_per_atom": 0.24, "unenhanced_sommerfeld_coefficient_mJ_per_K2_per_mol_of_atoms": 0.56, "density_g_per_cm3": 5.13, "volume_Å3_per_atom": 29.31, "magnetic_order": "antiferromagnetic", "kind_of_order_is_decided_in_this_method": false, "net_moment_μB_per_formula_unit": 0.0, "dimensions_of_bonding": 3, "is_polar": false, "nearest_neighbours_Å": {"Cu–Br": 2.58, "Cd–Br": 2.75, "Cs–Br": 3.7}, "neighbours": {"Cs1": "12 Br (6 at 3.70 and 6 at 3.73 Å) [CsBr₁₂ cuboctahedron]", "Cs2": "12 Br (6 at 3.73, 3 at 3.74 and 3 at 3.75 Å) [CsBr₁₂ cuboctahedron]", "Cu": "6 Br at 2.58 Å [CuBr₆ octahedron]", "Cd": "6 Br at 2.75 Å [CdBr₆ octahedron]", "Br1": "2 Cu at 2.58 Å (180° apart) and 4 Cs (2 at 3.73 and 2 at 3.74 Å)", "Br2": "1 Cu at 2.58 Å, 1 Cd at 2.75 Å (Cu–Br–Cd 180°) and 4 Cs (1 at 3.70, 2 at 3.73 and 1 at 3.75 Å)"}, "lowest_mixture_of_other_formulas": [{"formula": "CsCuBr3", "space_group": "I4/mmm", "share_of_atoms": 0.667, "formation_energy_eV_per_atom": -1.117, "structure_is_by_analogy": true}, {"formula": "CsCdBr3", "space_group": "P6_3/mmc", "share_of_atoms": 0.333, "formation_energy_eV_per_atom": -1.498, "structure_is_from": "the Materials Project"}], "energy_above_that_mixture_meV_per_atom": 35}, "structure": {"cell": {"a": 7.451, "c": 9.146}, "sites": [["Cs", "1a", 0, 0, 0], ["Cs", "2d", "1/3", "2/3", 0.3348], ["Cu", "2d", "1/3", "2/3", 0.8439], ["Cd", "1b", 0, 0, 0.5], ["Br", "3e", 0.5, 0, 0], ["Br", "6i", 0.1721, 0.8279, 0.6763]], "relaxed_in": "r²SCAN+rVV10", "before_relaxation": {"source": "a calculated one from the Alexandria database", "space_group": "P-3m1", "cell": {"a": 7.606, "c": 9.344}, "sites": [["Cs", "1a", 0, 0, 0], ["Cs", "2d", "1/3", "2/3", 0.3347], ["Cu", "2d", "1/3", "2/3", 0.8438], ["Cd", "1b", 0, 0, 0.5], ["Br", "3e", 0.5, 0, 0], ["Br", "6i", 0.1722, 0.8278, 0.677]]}}, "notes_on_the_results": {"notes": ["Through its 6 Br, Cu shares corners with 3 Cu (Cu–Br–Cu 180°) and 3 Cd. Through its 6 Br, Cd shares corners with 6 Cu. That count leaves out Cs.", "The magnetic order is undecided, since the lowest states are too close to rank with confidence.", "Its Fermi level lies about 0.5 eV below a gap of about 1.1 eV, with 4 holes between them for every 30 atoms."], "on_the_method": {"known_error": "On compounds with a large volume per atom in our tests, it missed measured formation enthalpies by 0.06 eV per atom and volumes by 1.7% on average. Its competing phases and elements may have used any of our builds. Put on one zero, their energies agreed within 0.13 meV per atom in nine of ten, but about one magnetic run in fifty ended in another state."}}, "run_times": {"relaxation_and_ground_state": ["The learned potential PET-MAD, first guess at the structure, which DFT may not use (15 atoms): 15 s on 4 vCPUs (AMD EPYC).", "r²SCAN+rVV10 single point, 2 runs (15 atoms): 21 s (4×4×4 k-mesh, light settings) and 27 s (18 k-points, spin-polarised) on 4 vCPUs (Intel Xeon).", "r²SCAN+rVV10 single point, 10 runs: from 5 s (15 atoms, 4×4×4 k-mesh, spin-polarised, light settings) to 40 s (30 atoms, 144 k-points, spin-polarised) on 16 vCPUs, summing to 3.2 min.", "r²SCAN+rVV10 relaxation (15 atoms, 100 k-points, 4 steps): 16 s on 16 vCPUs (Intel Xeon).", "r²SCAN+rVV10 single point with band energies (30 atoms, 144 k-points, bands at 112 k-points, spin-polarised): 5.4 min on 16 vCPUs (Intel Xeon).", "Together these used 2.4 vCPU-hours."]}}